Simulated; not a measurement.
{"formula": "ScRu2B3", "space_group": "Cmcm", "property": "relaxed structure and formation energy", "method": {"name": "r²SCAN", "program": "dft", "known_error": "On alloys and other crystals with few anions or none in our tests, it missed measured formation enthalpies by 0.05 eV per atom and volumes by 1.5% on average. Its competing phases and elements may have used one too. Put on one zero, their energies agreed within 0.13 meV per atom in nine of ten, but about one magnetic run in fifty ended in another state."}, "notes": ["A learned potential took the relaxation's first steps, and DFT finished it. No distortion of lower symmetry was looked for, except any that an order of spins or orbitals brings, so the crystal may be unstable against one.", "The hull is built from a list of measured and predicted phases of these elements, in the same method. Most of those were relaxed by a learned potential and then loosely by DFT, which in a few left the potential's cell as it was.", "In our tests the cohesive energies of 22 transition metals missed by 0.4 eV per atom on average, and a compound carries its elements' errors in proportion.", "The states at the Fermi level are averaged over about 0.1 eV.", "A label such as Ru1 counts that element's sites, in the structure's order.", "The formation energy is relative to hcp Sc (ferromagnetic in r²SCAN, unlike the real metal; the moments lower it by about 40 meV per atom), hcp Ru and α-rhombohedral B.", "Our list of phases has no other structure of this formula, so none was compared."], "caution": "Some of these results are doubtful; see the notes after them.", "values": {"formation_energy_eV_per_atom": -0.673, "energy_above_hull_meV_per_atom": 13, "cohesive_energy_eV_per_atom": 6.54, "band_gap_eV": 0.0, "states_at_fermi_level_per_eV_per_atom": 0.25, "unenhanced_sommerfeld_coefficient_mJ_per_K2_per_mol_of_atoms": 0.58, "density_g_per_cm3": 7.35, "volume_Å3_per_atom": 10.53, "magnetic_order": "ferromagnetic", "kind_of_order_is_decided_in_this_method": false, "net_moment_μB_per_formula_unit": 0.08, "dimensions_of_bonding": 3, "is_polar": false, "nearest_neighbours_Å": {"B–B": 1.72, "Ru–B": 2.17, "Sc–B": 2.51}, "neighbours": {"Sc": "9 B at 2.51 to 2.97 Å, 9 Ru (4 at 2.81, 4 at 3.17 and 1 at 3.25 Å) and 2 Sc at 3.01 Å", "Ru1": "4 B at 2.17 Å, 6 Ru (2 at 2.73, 2 at 2.84 and 2 at 3.01 Å) and 4 Sc at 2.81 Å", "Ru2": "8 B (4 at 2.25, 2 at 2.26 and 2 at 2.29 Å), 4 Ru (2 at 2.84 and 2 at 3.01 Å) and 5 Sc (4 at 3.17 and 1 at 3.25 Å)", "B1": "6 Ru (4 at 2.17 and 2 at 2.29 Å) and 3 Sc (1 at 2.71 and 2 at 2.97 Å)", "B2": "3 B (1 at 1.72 and 2 at 1.83 Å), 3 Ru (2 at 2.25 and 1 at 2.26 Å) and 3 Sc (2 at 2.51 and 1 at 2.74 Å)"}, "lowest_mixture_of_other_formulas": [{"formula": "Sc2Ru5B4", "space_group": "Pbam", "share_of_atoms": 0.458, "formation_energy_eV_per_atom": -0.683, "structure_is_from": "the Materials Project"}, {"formula": "Sc2RuB6", "space_group": "Pbam", "share_of_atoms": 0.375, "formation_energy_eV_per_atom": -0.837, "structure_is_from": "OQMD"}, {"formula": "RuB", "space_group": "P-6m2", "share_of_atoms": 0.167, "formation_energy_eV_per_atom": -0.356, "structure_is_by_analogy": true}], "energy_above_that_mixture_meV_per_atom": 13}, "structure": {"cell": {"a": 3.011, "b": 15.366, "c": 5.462}, "sites": [["Sc", "4c", 0, 0.3738, 0.25], ["Ru", "4a", 0, 0, 0], ["Ru", "4c", 0, 0.162, 0.25], ["B", "4c", 0, 0.5501, 0.25], ["B", "8f", 0, 0.2441, 0.593]], "relaxed_in": "r²SCAN", "before_relaxation": {"source": "a calculated one from the Open Quantum Materials Database", "space_group": "Cmcm", "cell": {"a": 3.024, "b": 15.409, "c": 5.491}, "sites": [["Sc", "4c", 0, 0.3728, 0.25], ["Ru", "4a", 0, 0, 0], ["Ru", "4c", 0, 0.1621, 0.25], ["B", "4c", 0, 0.5501, 0.25], ["B", "8f", 0, 0.2441, 0.5927]]}}, "notes_on_the_results": {"notes": ["The relaxed crystal is itself among the listed phases, one from OQMD.", "The magnetic order is undecided, since the lowest states are too close to rank with confidence. DFT often gives a metal weak moments that the real one lacks, so this one's may not be real.", "Its electrons could fill whole bands, but these overlap the next by at least 1.07 eV."]}, "run_times": {"relaxation_and_ground_state": ["The learned potential PET-MAD, first guess at the structure, which DFT may not use (12 atoms): 12 s on 4 vCPUs (AMD EPYC).", "r²SCAN single point, 5 runs (12 atoms): from 12 s (288 k-points, light settings) to 1.7 min (288 k-points, spin-polarised, light settings) on 4 vCPUs (AMD EPYC), summing to 2.9 min.", "r²SCAN single point, 6 runs: from 10 s (12 atoms, 864 k-points) to 38 s (24 atoms, 144 k-points, spin-polarised, light settings) on 16 vCPUs (AMD EPYC), summing to 2.6 min.", "r²SCAN relaxation, 3 runs (12 atoms): from 16 s (864 k-points, 6 steps) to 32 s (864 k-points, spin-polarised, 5 steps) on 16 vCPUs (AMD EPYC), summing to 75 s.", "r²SCAN single point with band energies (12 atoms, 864 k-points, bands at 291 k-points, spin-polarised): 24 s on 16 vCPUs (AMD EPYC).", "Together these used 80 vCPU-minutes."]}}